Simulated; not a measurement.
{"formula": "C11H8FN3O", "space_group": "Pc", "property": "spin–orbit splittings at the band edges", "method": {"name": "r²SCAN with spin–orbit coupling", "program": "dft", "known_error": "In our tests on 11 semiconductors with no atom heavier than tellurium, r²SCAN's split-off energies were typically 5% under the measured ones (in Carrier and Wei, arXiv:cond-mat/0403409), while its gaps are usually too narrow, and its spin splittings have had only one test against measurement (Sakano et al., arXiv:1205.3005)."}, "notes": ["The bands, and so the gap, were made self-consistent with spin–orbit coupling, with no atom moved.", "Coordinates of k are in the reciprocal axes of the conventional cell.", "The remaining notes are on the crystal's structure and ground state.", "In a crystal of molecules, the gap in r²SCAN+rVV10 was typically 35 to 45% narrower than by G₀W₀ in our tests."], "values": {"r²SCAN_gap_without_the_coupling_eV": 2.26, "r²SCAN_gap_with_the_coupling_eV": 2.26, "valence_top_at": "zone-boundary point k = (0.5, 0, 0)", "conduction_bottom_at": "zone-boundary point k = (0.5, 0.5, 0)", "valence_spin_splitting_meV": 0, "valence_spin_splitting_coefficient_α_eV_Å": "under 0.05", "conduction_spin_splitting_meV": 0, "conduction_spin_splitting_coefficient_α_eV_Å": "under 0.05"}, "structure": {"cell": {"a": 11.673, "b": 3.68, "c": 10.72, "beta": 100.8}, "sites": [["C", "2a", 0, -0.0012, 0], ["C", "2a", 0.1212, 0.1314, 0.4982], ["C", "2a", 0.1854, 0.2931, 0.6068], ["C", "2a", 0.273, 0.2078, 0.3959], ["C", "2a", 0.3372, 0.3691, 0.5045], ["C", "2a", 0.5842, 0.3433, 0.7701], ["C", "2a", 0.6256, 0.1639, 0.8823], ["C", "2a", 0.6663, 0.4551, 0.6994], ["C", "2a", 0.7418, 0.0922, 0.9285], ["C", "2a", 0.7839, 0.3851, 0.7398], ["C", "2a", 0.8219, 0.1998, 0.8539], ["H", "2a", 0.148, 0.3234, 0.6915], ["H", "2a", 0.3097, 0.1771, 0.3105], ["H", "2a", 0.4252, 0.4646, 0.5058], ["H", "2a", 0.4916, 0.3943, 0.7403], ["H", "2a", 0.6378, 0.3976, 0.112], ["H", "2a", 0.7681, 0.0544, 0.5163], ["H", "2a", 0.847, 0.4742, 0.6838], ["H", "2a", 0.9844, 0.0959, 0.8117], ["O", "2a", 0.962, 0.0013, 0.0995], ["N", "2a", 0.1647, 0.0907, 0.3923], ["N", "2a", 0.2936, 0.4137, 0.6099], ["N", "2a", 0.9404, 0.1079, 0.8853], ["F", "2a", 0.5466, 0.0443, 0.9516]], "relaxed_in": "r²SCAN+rVV10", "starting_structure": "a measured one from the Crystallography Open Database"}, "ground_state": {"method": "r²SCAN+rVV10", "program": "dft", "energy_above_hull_meV_per_atom": 279, "magnetic_order": "none"}, "notes_on_the_results": {"notes": ["Without the coupling, neither edge is a threefold level that lies clear of the other bands, so no split-off energy is given.", "Spins at the valence edge: the band's two branches lie within 1 meV of each other. Near the zone-boundary point k = (0.5, 0, 0) they have no splitting that is linear in k, or one with a coefficient under 0.05 eV Å.", "Spins at the conduction edge: the band's two branches lie within 1 meV of each other. Near the zone-boundary point k = (0.5, 0.5, 0) they have no splitting that is linear in k, or one with a coefficient under 0.05 eV Å.", "The remaining notes are on the crystal's structure and ground state.", "Its volume ends 5% smaller than in the measured structure from which it began. The calculation leaves out thermal and zero-point expansion."]}, "run_times": {"this_property": ["r²SCAN single point, 2 runs (48 atoms): 10 s (24 k-points) and 19 s (90 k-points) on 16 vCPUs (AMD EPYC).", "r²SCAN single point with band energies, 2 runs (48 atoms, 24 k-points): 12 s (bands at 23 k-points) and 21 s (bands at 59 k-points) on 16 vCPUs (AMD EPYC).", "r²SCAN+SOC single point with band energies (48 atoms, 24 k-points, with a search for the band edges over many further k-points): 1.8 min on 16 vCPUs (AMD EPYC).", "Together these used 45 vCPU-minutes."]}}